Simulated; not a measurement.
{"formula": "Np(BF4)3", "space_group": "P6_3/m", "property": "effective masses", "method": {"name": "r²SCAN without spin–orbit coupling or phonons, as the bare bands' conductivity masses, averaged over each edge's carriers at 300 K", "program": "The DFT code and BoltzTraP2 26.3.1"}, "notes": ["A carrier's mass is the harmonic mean over directions.", "The distance to the next band is the least at one k-point, among the states within 0.1 eV of the edge.", "The moments are held in their order, which a real crystal may have lost at 300 K. Another order, even of nearly the same energy, can halve or double a heavy mass.", "Values are capped at 50 mₑ. A heavier mass is only rough, and the interpolation's noise can make it far too light.", "In reality an actinide's 5f bands are much changed by spin–orbit coupling and by correlation, which are left out, so the figures for any edge that is made of them are only a rough guide.", "The remaining notes are on the crystal's structure and ground state.", "A partly filled 5f shell has several states in r²SCAN, and a calculation can end in one that is up to 0.1 eV per atom above the lowest, with another gap and another ranking of the magnetic orders.", "The ground state's moments on neptunium are the spins alone, without the orbital moments that spin–orbit coupling brings. The real moments on neptunium, and their order, may be quite different, or they may vanish.", "r²SCAN puts the filled 5f levels of neptunium too high and the empty ones too low, so the real gap may be much wider than r²SCAN's, as it was by 1.5 to 2 eV in our tests of three dioxides.", "With spin–orbit coupling a gap in r²SCAN is usually too narrow, so it needn't be nearer the real one than the gap without.", "r²SCAN can choose the wrong magnetic order, or give one to a crystal that really has none."], "caution": "Some of these results are doubtful; see the notes after them.", "structure": {"cell": {"a": 9.046, "c": 5.868}, "sites": [["Np", "2c", "1/3", "2/3", 0.25], ["B", "6h", 0.3843, 0.093, 0.25], ["F", "6h", 0.0246, 0.4716, 0.25], ["F", "6h", 0.2146, 0.0132, 0.25], ["F", "12i", 0.2001, 0.743, 0.5554]], "relaxed_in": "r²SCAN", "starting_structure": "a calculated one from the Alexandria database"}, "values": {"electron_mass_mₑ": "over 50", "electron_masses_by_direction_mₑ": {"in the ab plane": "over 50", "along c": "over 50"}, "electron_density_of_states_mass_mₑ": 48, "effective_density_of_conduction_states_at_300_K_per_cm3": 8.4e+21, "distance_to_the_next_conduction_band_of_its_spin_eV": 0.0, "hole_mass_mₑ": "over 50", "hole_masses_by_direction_mₑ": {"in the ab plane": "over 50", "along c": "over 50"}, "hole_density_of_states_mass_mₑ": 38, "effective_density_of_valence_states_at_300_K_per_cm3": 6e+21, "distance_to_the_next_valence_band_of_its_spin_eV": 0.0}, "ground_state": {"method": "r²SCAN", "program": "dft", "energy_above_hull_meV_per_atom": 0, "magnetic_order": "antiferromagnetic"}, "notes_on_the_results": {"notes": ["Electrons: 12000 mₑ in the ab plane and 27000 along c, with a harmonic mean of 15000. Their density-of-states mass, with all bands and valleys, is 48.1 mₑ. At the edge's own wavevector, the next band of its spin lies 0.01 eV higher. Among the states within 0.1 eV of the edge, that vertical distance falls to zero.", "Holes: 1100 mₑ in the ab plane and over 100000 along c, with a harmonic mean of 1600. Their density-of-states mass, with all bands and valleys, is 38.3 mₑ. At the edge's own wavevector, the next band of its spin lies 0.01 eV lower. Among the states within 0.1 eV of the edge, that vertical distance falls to zero.", "The gap of these bands, 2.19 eV, is well under HSE06's, 4.25, so their edges may be other states than the real ones, or have other shapes.", "The magnetic cell is twice as large as the crystal's primitive cell. That folds the bands, so the next band can be the same one, brought from another wavevector.", "The interpolation failed our checks on a uniform k-mesh of 81 points, so these masses are from one of 192, with any finer points near the band edges.", "A check of the slopes at some points suggests that the interpolation makes the electrons about 8% too light.", "A check of the slopes at some points suggests that the interpolation makes the holes about 11% too light.", "The remaining notes are on the crystal's structure and ground state.", "In its magnetic order, a distortion shifts atoms by up to 0.02 Å, which is averaged out in the structure that is given.", "The ground state's band edges weren't searched for again with spin–orbit coupling, so its gap with that may be too wide."], "on_the_method": {"known_error": "We have no test on magnets or on bands as narrow as its electrons' and holes', whose masses depend strongly on the functional, and whose real carriers often hop as small polarons."}}, "run_times": {"this_property": ["r²SCAN single point with band energies, 10 runs (64 atoms, 4×4×4 k-mesh, spin-polarised): from 95 s (bands at 1 k-point) to 25 min (bands at 320 k-points) on 16 vCPUs (Intel Xeon), summing to 94 min.", "BoltzTraP2, band interpolation and Boltzmann transport, 2 runs (64 atoms, 28 bands): 6 s (17 irreducible k-points) and 7 s (38 irreducible k-points) on 4 vCPUs (AMD EPYC).", "Together these used 25 vCPU-hours."]}}